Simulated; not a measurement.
{"formula": "Hf2AuZn2", "space_group": "P4/mbm", "property": "electric field gradients and quadrupole couplings", "method": {"name": "r²SCAN", "program": "dft", "known_error": "These runs use's own PAW data, which differ from the ground state's."}, "notes": ["The gradients are for atoms at rest. Vzz is the tensor's principal value of largest size. A coupling is the size of eQVzz/h, for the isotope's tabulated quadrupole moment Q (Stone, IAEA, INDC(NDS)-0833, 2021).", "Spin–orbit coupling is left out, which can move the gradients at and beside Hf and Au. In our tests it moved some heavy elements' by next to nothing, and Bi's in Bi₂Se₃ by over half."], "caution": "Some of these results are doubtful; see the notes after them.", "structure": {"cell": {"a": 6.639, "c": 3.969}, "sites": [["Hf", "4g", 0.1697, 0.6697, 0], ["Au", "2b", 0, 0, 0.5], ["Zn", "4h", 0.3704, 0.8704, 0.5]], "relaxed_in": "r²SCAN", "starting_structure": "a calculated one from the Alexandria database"}, "values": {"sites": {"Hf": {"Vzz_1e21_V_per_m2": -21.4, "asymmetry": 0.18, "isotope": "177Hf", "quadrupole_coupling_size_MHz": 1746, "highest_NQR_line_MHz": 373}, "Au": {"Vzz_1e21_V_per_m2": 15.9, "asymmetry": 0.0, "Vzz_axis": "along c", "isotope": "197Au", "quadrupole_coupling_size_MHz": 210, "highest_NQR_line_MHz": 105}, "Zn": {"Vzz_1e21_V_per_m2": -2.25, "asymmetry": 0.59, "isotope": "67Zn", "quadrupole_coupling_size_MHz": 6.64, "highest_NQR_line_MHz": 1.88}}}, "ground_state": {"method": "r²SCAN", "program": "dft", "energy_above_hull_meV_per_atom": 29, "magnetic_order": "none"}, "notes_on_the_results": {"notes": ["By Löwdin's projections in the DFT code, Au's d orbitals hold 9.57 electrons, and dxy + dx²−y² − (dxz + dyz)/2 − dz² is −0.03, with z along the axis of Vzz. These counts move charge from anions to cations, so they compare only between sites with like neighbours, and to about 0.03 electron. A positive imbalance makes Vzz more positive, but uneven p orbitals, which aren't counted, often outweigh it.", "The gradient at Au is less sure than the known error says. Those of linear gold(I) were 11 to 38% too small, and those of square-planar gold(III) up to 1.9 mm/s off, most of all where the measured one is near zero.", "At Hf and Zn, a coarser mesh of k-points may change the gradient by up to a quarter, or by 0.04 × 10²¹ V/m² where it is small."]}, "run_times": {"this_property": ["r²SCAN single point with electric field gradients (10 atoms, 2,268 k-points): 56 s on 4 vCPUs (Intel Xeon).", "r²SCAN single point with electric field gradients on a coarser k-mesh as a check (10 atoms, 1,078 k-points): 64 s on 4 vCPUs (Intel Xeon).", "r²SCAN single point (10 atoms, 504 k-points): 48 s on 4 vCPUs (Intel Xeon).", "Together these used 11 vCPU-minutes."]}}